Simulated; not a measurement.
{"formula": "CdGa2Te4", "space_group": "I-4", "property": "orbital make-up of the electronic states", "method": {"name": "r²SCAN+rVV10, with Löwdin's projections of the states", "program": "our DFT code", "known_error": "In our tests on 61 crystals, our DFT code and VASP agreed within 0.05 eV on a centre and 1 point on a share nine times in ten, but another choice of orbitals often changes a share by 10 to 60% of itself, and typically moves a centre by 0.1 eV, or by 0.3 for an early metal's d and 0.7 for a metal's p."}, "notes": ["Our DFT code projects the states on free atoms' orbitals, made orthogonal by Löwdin's method, and our own script averages over energy, so counts and shares are approximate.", "A shell's centre is the mean energy of the middle 80% of its filled states, over all its element's atoms, and its marks are the means around their 10% and 90% points. Its count includes its share of the bonds, so a formally empty shell has one too.", "In our tests against measurement (in arXiv:1505.05245 and arXiv:2007.11150), r²SCAN put the d states of Zn and Cd 1.6 to 3.2 eV too high.", "Energies are from the valence-band top, and states are counted down to −17 eV. A shell may have gaps between its marks, so its centre is a mean and needn't be a level. Weight in a distant band can pull a mark far out, and the centre too.", "The shares of the highest filled and the lowest empty state are means over any states that are degenerate with them. Those within 0.3 eV can differ, since a flatter band nearby can outweigh that state.", "The rest of the states lies in shells that aren't named, such as most elements' outer s, or in no orbital, as between the atoms. Most metals' empty p shells aren't projected on, so their neighbours' counts and shares take in part of that weight.", "These states are calculated without spin–orbit coupling, which would split Te 5p.", "The remaining notes are on the crystal's structure and ground state.", "The gap in r²SCAN+rVV10 is typically 20 to 30% too narrow, by our tests.", "With spin–orbit coupling a gap in r²SCAN+rVV10 is usually too narrow, so it needn't be nearer the real one than the gap without."], "values": {"filled_shells": {"Cd 4d": {"electrons_per_atom": 10.0, "centre_eV": -8.4, "lower_mark_eV": -8.6, "upper_mark_eV": -8.3}, "Ga 4s": {"electrons_per_atom": 1.1, "centre_eV": -6.9, "lower_mark_eV": -11.7, "upper_mark_eV": -4.3}, "Ga 4p": {"electrons_per_atom": 1.9, "centre_eV": null, "lower_mark_eV": null, "upper_mark_eV": -1.4}, "Te 5s": {"electrons_per_atom": 1.7, "centre_eV": -10.79, "lower_mark_eV": -11.8, "upper_mark_eV": -6.2}, "Te 5p": {"electrons_per_atom": 4.4, "centre_eV": -2.2, "lower_mark_eV": -5.2, "upper_mark_eV": -0.6}}, "shares_within_0.3_eV_of_the_valence_band_top_percent": {"Te 5p": 91, "Ga 4p": 4, "Te 5s": 2, "Cd 4d": 1, "the rest": 3}, "shares_within_0.3_eV_of_the_conduction_band_bottom_percent": {"Te 5p": 42, "Ga 4s": 30, "Ga 4p": 7, "Te 5s": 4, "the rest": 16}, "shares_of_the_highest_filled_state_percent": {"Te 5p": 93, "Ga 4p": 2, "Te 5s": 1, "Cd 4d": 1, "the rest": 3}, "shares_of_the_lowest_empty_state_percent": {"Te 5p": 45, "Ga 4s": 30, "Ga 4p": 4, "the rest": 20}}, "structure": {"cell": {"a": 6.166, "c": 11.767}, "sites": [["Cd", "2a", 0, 0, 0], ["Ga", "2b", 0, 0, 0.5], ["Ga", "2c", 0, 0.5, 0.25], ["Te", "8g", 0.2238, 0.2481, 0.6386]], "relaxed_in": "r²SCAN+rVV10", "starting_structure": "a measured one from the Crystallography Open Database"}, "ground_state": {"method": "r²SCAN+rVV10", "program": "our DFT code", "energy_above_hull_meV_per_atom": 0, "magnetic_order": "none"}, "notes_on_the_results": {"notes": ["Part of Ga 4p lies far down, among the s bands, which pull its lower mark down to −11.1 eV, and can pull its centre too, which comes out at −4.58 eV, so neither is given as a value."]}, "run_times": {"this_property": ["Our DFT code, r²SCAN+rVV10 single point with density of states (7 atoms, 5×5×5 k-mesh, 10×10×10 k-mesh for the density of states): 21 s on 16 vCPUs (AMD EPYC)."]}}